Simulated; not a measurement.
{"formula": "Ag2Au3", "space_group": "C2/m", "property": "Mössbauer parameters", "of": {"nucleus": "197Au"}, "method": {"name": "r²SCAN", "program": "our DFT code", "known_error": "Those of linear gold(I) were 11 to 38% too small, and those of square-planar gold(III) up to 1.9 mm/s off, most of all where the measured one is near zero."}, "notes": ["Spin–orbit coupling is left out, which can move the gradients at and beside Au. In our tests it moved some heavy elements' by next to nothing, and Bi's in Bi₂Se₃ by over half."], "caution": "Some of these results are doubtful; see the notes after them.", "values": {"sites": {"Au1": {"isomer_shift_mm_per_s": null, "quadrupole_splitting_mm_per_s": 0.71, "Vzz_1e21_V_per_m2": 6.72, "asymmetry": 0.14, "Vzz_axis": "at 40° to its shortest bond (to Ag)"}, "Au2": {"isomer_shift_mm_per_s": null, "quadrupole_splitting_mm_per_s": -0.24, "Vzz_1e21_V_per_m2": -2.2, "asymmetry": 0.34, "Vzz_axis": "along b (towards a neighbouring Au)"}}}, "structure": {"cell": {"a": 9.639, "b": 2.907, "c": 7.122, "beta": 119.21}, "sites": [["Ag", "4i", 0.1991, 0, 0.7986], ["Au", "2a", 0, 0, 0], ["Au", "4i", 0.401, 0, 0.6024]], "relaxed_in": "r²SCAN", "starting_structure": "a calculated one from the Alexandria database"}, "ground_state": {"method": "r²SCAN", "program": "our DFT code", "energy_above_hull_meV_per_atom": 10, "magnetic_order": "none"}, "repeats": [{"of": "a Mössbauer calculation", "report": ["Where the record gives no value, any figure that this repeat has for it isn't a value either.", "Mössbauer parameters of ¹⁹⁷Au, by VASP in r²SCAN, for the crystal at rest and without moments. Every atom is held where it was in our DFT code's calculation of the quadrupole splitting.", "Au1: quadrupole splitting +0.74 mm/s, from Vzz = +6.89 at 40° to its shortest bond (to Ag) and η = 0.18.", "Au2: quadrupole splitting −0.27 mm/s, from Vzz = −2.46 along b (towards a neighbouring Au) and η = 0.34 (a coarser mesh of k-points changes it by 0.02 mm/s).", "The isomer shift isn't repeated, since VASP gives no density at a nucleus.", "Vzz is in 10²¹ V/m², and the splitting is for Q = +547 mb.", "Spin–orbit coupling is left out, which can move the gradients at and beside Au.", "The number of sites follows from the structure, which the repeat holds, so it isn't checked.", "In our repeats of about 150 crystals, VASP's gradients of over 10²¹ V/m² at Os to Hg differed in size from those of our DFT code by a median 19%, and were the larger four times in five."]}], "notes_on_the_results": {"notes": ["The parameters are for atoms at rest. Velocities are for the γ ray of 77.3 keV. The splitting has the sign of eQVzz, for the ground level's tabulated quadrupole moment Q of +547 mb (Stone, IAEA, INDC(NDS)-0833, 2021). A site's number counts its element's sites in the structure's order.", "At Au1 the isomer shift comes out as +0.19 mm/s.", "At Au2 the isomer shift comes out as +0.03 mm/s.", "At Au2, a coarser mesh of k-points changes the quadrupole splitting by 0.02 mm/s.", "By Löwdin's projections in our DFT code, Au1's d orbitals hold 9.79 electrons, and dxy + dx²−y² − (dxz + dyz)/2 − dz² is −0.01, with z along the axis of Vzz; Au2's d orbitals hold 9.79 electrons, and dxy + dx²−y² − (dxz + dyz)/2 − dz² is +0.01, with z along the axis of Vzz. These counts move charge from anions to cations, so they compare only between sites with like neighbours, and to about 0.03 electron. A positive imbalance makes Vzz more positive, but uneven p orbitals, which aren't counted, often outweigh it.", "The isomer shift is against a source in Pt, from the density at the nucleus by a straight line that is fitted to the measured shifts of 12 sites. It misses those by nearly a fifth of their range, so the shift isn't given as a value.", "The remaining notes are on the crystal's structure and ground state.", "Another structure of this formula, one from OQMD in space group P4/m, lies 10 meV per atom below the crystal."]}, "run_times": {"this_property": ["Our DFT code, r²SCAN single point with electric field gradients (5 atoms, 4,800 k-points): 27 s on 16 vCPUs (Intel Xeon).", "Our DFT code, r²SCAN single point with electric field gradients on a coarser k-mesh as a check (5 atoms, 2,304 k-points): 78 s on 4 vCPUs (Intel Xeon).", "Our DFT code, r²SCAN single point (5 atoms, 1,080 k-points): 23 s on 4 vCPUs (Intel Xeon).", "Together these used 14 vCPU-minutes."]}}